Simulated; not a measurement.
{"formula": "MnNi14As", "space_group": "P4/mmm", "property": "magnetocrystalline anisotropy and orbital moments", "method": {"name": "r²SCAN with spin–orbit coupling, in the projected form, by second variation, summed by tetrahedra", "program": "dft", "known_error": "On 20 ferromagnetic metals in our tests, given their measured structures and orders, it had the measured easy direction for 16 and the anisotropy constant within a factor of two for 10, but another order can reverse its sign. r²SCAN has no unique form for spins that can tilt. On 60 random magnets with small cells, in the DFT code but with smearing, older PAW data and coarser k-meshes, the spin–orbit part in its multicollinear form, which we trust less, differed from the projected form's by a median of 21%, and had the other sign for 6. In the projected form, second variation came within 10% of self-consistent runs for 56 of the 58 of those that had both."}, "notes": ["The anisotropy is for 0 K, and includes the dipolar energy. We haven't tested the orbital moments against measurements.", "An element's sites are numbered as they come in the structure.", "The remaining notes are on the crystal's structure and ground state.", "r²SCAN can give a metal moments that are too large, or that the real one lacks, and can choose the wrong order."], "structure": {"cell": {"a": 4.974, "c": 7.026}, "sites": [["Mn", "1a", 0, 0, 0], ["Ni", "1b", 0, 0, 0.5], ["Ni", "1d", 0.5, 0.5, 0.5], ["Ni", "2e", 0, 0.5, 0.5], ["Ni", "2f", 0, 0.5, 0], ["Ni", "8r", 0.2504, 0.2504, 0.2557], ["As", "1c", 0.5, 0.5, 0]], "relaxed_in": "r²SCAN", "starting_structure": "a calculated one from the Alexandria database"}, "values": {"anisotropy_constant_MJ_per_m3": -0.14, "anisotropy_energy_meV_per_magnetic_atom": -0.01, "easy_plane_at_right_angles_to": "c", "direction_is_clear_of_the_k_point_error": true, "field_that_turns_it_out_of_the_plane_T": 0.42, "spin_magnetisation_T": 0.83, "orbital_moments_μB": {"spins along c": {"Mn": 0.015, "Ni1": 0.068, "Ni2": 0.073, "Ni3": 0.046, "Ni4": 0.021, "Ni5": 0.044}, "spins along a": {"Mn": 0.017, "Ni1": 0.073, "Ni2": 0.075, "Ni3": 0.049, "Ni4": 0.03, "Ni5": 0.04}}}, "ground_state": {"method": "r²SCAN", "program": "dft", "energy_above_hull_meV_per_atom": 41, "magnetic_order": "ferromagnetic"}, "notes_on_the_results": {"notes": ["Spin–orbit coupling is added to the collinear state by second variation. In r²SCAN the spin moments within atomic spheres are Mn 3.55, Ni1 0.78, Ni2 0.79, Ni3 0.81, Ni4 0.52, Ni5 0.68, As 0.04 μB. The magnetic atoms are taken to be those of Mn, Ni1, Ni2, Ni3, Ni4 and Ni5.", "The spins lie in the plane at right angles to c. Along c they cost 0.0102 meV per magnetic atom more, so K = −0.141 MJ/m³, to within about 0.050 from the k-points and how they are summed.", "In meV per magnetic atom, the energy along a less that along c is made of −0.0183 from spin–orbit coupling in second variation with smearing, +0.0073 from removing the smearing and +0.0008 from the dipolar fields between the atoms (without a sample's shape). Half the change in each element's spin–orbit energy is Mn −0.0032, Ni −0.0188, As +0.0036. That splits what two elements cause together equally between them, and would add up to the first part if second order were exact.", "Orbital moments are means over a site's atoms, projected on orthogonalised (Löwdin) atomic orbitals, in second variation, and positive where parallel to the atom's spin.", "As a magnet it has no easy axis, and so no magnetic hardness.", "The dipolar part is summed over the spin density of the run without spin–orbit coupling. It leaves out each atom's field on itself, taking an atom to be all the points that lie nearest to it.", "In its projected form, r²SCAN sees the spin density only along the direction that is being tested, so a tilt of the spins away from that direction has no exchange field.", "By the DFT code's own check, the state without spin–orbit coupling may be unstable. No lower one was sought, and it could have another anisotropy.", "The finest k-mesh has 1,728 points. The directions' energies are summed on it by tetrahedra, which have no smearing but converge more slowly with the k-mesh. The density, the spin and orbital moments and the elements' shares have a Gaussian smearing of 0.1 eV. The PAW data and the cutoff, of 528 eV, are the defaults of the DFT code."]}, "run_times": {"this_property": ["r²SCAN single point (16 atoms, 216 k-points, spin-polarised): 31 s on 8 vCPUs (Intel Xeon).", "NumPy and SciPy, dipolar sum over the spin density: 16 s on 8 vCPUs (Intel Xeon).", "r²SCAN single point with force-theorem magnetic anisotropy, continued from the converged state (16 atoms, 216 k-points, 1,728-point k-mesh for the non-self-consistent bands, spin-polarised): 4.1 min on 8 vCPUs (Intel Xeon).", "Together these used 39 vCPU-minutes."]}}